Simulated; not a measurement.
{"formula": "CaCuScSe3", "space_group": "P2_1/m", "property": "Seebeck coefficient against doping and temperature", "of": {"carriers": "holes"}, "method": {"name": "Boltzmann equation at a constant relaxation time, on r²SCAN's bands with spin–orbit coupling", "program": "The DFT code and BoltzTraP2 26.3.1", "known_error": "In our tests on 18 doped crystals with gaps under 1 eV in r²SCAN, it missed 76 measured coefficients by 24 μV/K in the median, and nine in ten by under 100. Our checks add no k-points between the lines that a note describes, so a value can occasionally be off by several times what they show, above all where many bands cross near an edge, as in a supercell."}, "notes": ["The undoped values hang on the gap, and the coefficient above all on the assumption that electrons and holes have the same relaxation time. At 300 K they hold only for a perfect crystal, since a real one's defects can outnumber so few carriers.", "Each mass is that of one parabolic band with as many holes and the same conductivity or Seebeck coefficient. Those are of the holes alone, and count the undoped crystal's own among them.", "While one sign of carrier conducts, the coefficient depends on how the relaxation time changes with energy, and not on its length. The second set of values has scattering in proportion to the density of states, which in doped crystals missed measurements by more, nearly always falling short, and sometimes had the wrong sign.", "The highest power factor is sought among the dopings of 10¹⁷ to 10²¹ per cm³ that give the coefficient the carriers' own sign, and leave the Fermi level within 0.5 eV of the gap.", "Doping only moves the Fermi level in the static crystal's bands, which is crude at 10²¹ per cm³. Phonon drag and polarons are left out, and whether the crystal can be so doped or so heated isn't calculated.", "The remaining notes are on the crystal's structure and ground state.", "r²SCAN puts Cu's and Ag's filled d levels too high, so such a compound's gap is typically 0.6 to 1.1 eV too narrow, and can close."], "caution": "Some of these results are doubtful; see the notes after them.", "structure": {"cell": {"a": 7.959, "b": 3.889, "c": 8.827, "beta": 103.99}, "sites": [["Ca", "2e", 0.1953, 0.25, 0.2491], ["Cu", "2e", 0.0807, 0.25, 0.5837], ["Sc", "2e", 0.6757, 0.25, 0.1671], ["Se", "2e", 0.0969, 0.25, 0.8627], ["Se", "2e", 0.5664, 0.25, 0.8448], ["Se", "2e", 0.7554, 0.25, 0.4798]], "relaxed_in": "r²SCAN", "starting_structure": "a calculated one from the Alexandria database"}, "values": {"net_doping_per_cm3": [1e+18, 1e+19, 1e+20, 1e+21], "seebeck_coefficient_microvolt_per_K": {"300 K": [570, 374, 188, 24], "600 K": [353, 438, 246, 52], "900 K": [-64, 223, 272, 83]}, "seebeck_coefficient_with_scattering_by_density_of_states_microvolt_per_K": {"300 K": [512, 317, 146, 41], "600 K": [76, 413, 236, 55], "900 K": [-243, 23, 260, 67]}, "seebeck_coefficient_by_axis_microvolt_per_K": {"best conducting": {"300 K": [576, 379, 193, 25], "600 K": [446, 445, 251, 50], "900 K": [51, 298, 274, 73]}, "second": {"300 K": [532, 334, 143, -26], "600 K": [-230, 380, 199, 124], "900 K": [-404, -260, 268, 212]}, "third": {"300 K": [537, 339, 149, -30], "600 K": [307, 348, 196, 25], "900 K": [308, 292, 198, 142]}}, "conductivity_over_relaxation_time_1e18_per_ohm_m_s": {"300 K": [0.032, 0.32, 3.0, 22], "600 K": [0.04, 0.27, 2.6, 20], "900 K": [0.33, 0.38, 2.4, 19]}, "conductivity_over_relaxation_time_by_axis_1e18_per_ohm_m_s": {"best conducting": {"300 K": [0.083, 0.83, 8.0, 63], "600 K": [0.1, 0.74, 7.2, 58], "900 K": [0.71, 0.96, 6.5, 52]}, "second": {"300 K": [0.01, 0.1, 0.84, 1.6], "600 K": [0.016, 0.06, 0.53, 2.2], "900 K": [0.26, 0.15, 0.44, 3.7]}, "third": {"300 K": [0.0022, 0.021, 0.18, 0.38], "600 K": [0.0034, 0.014, 0.12, 0.41], "900 K": [0.019, 0.03, 0.096, 0.5]}}, "undoped_seebeck_coefficient_microvolt_per_K": {"300 K": -201, "600 K": -129, "900 K": -102}, "undoped_seebeck_coefficient_with_scattering_by_density_of_states_microvolt_per_K": {"300 K": -624, "600 K": -371, "900 K": -264}, "undoped_seebeck_coefficient_by_axis_microvolt_per_K": {"best conducting": {"300 K": 52, "600 K": 27, "900 K": 11}, "second": {"300 K": -866, "600 K": -539, "900 K": -406}, "third": {"300 K": 330, "600 K": 272, "900 K": 289}}, "undoped_conductivity_over_relaxation_time_1e18_per_ohm_m_s": {"300 K": 5.2e-05, "600 K": 0.034, "900 K": 0.34}, "undoped_conductivity_over_relaxation_time_by_axis_1e18_per_ohm_m_s": {"best conducting": {"300 K": 0.00011, "600 K": 0.07, "900 K": 0.71}, "second": {"300 K": 4.5e-05, "600 K": 0.029, "900 K": 0.28}, "third": {"300 K": 4.9e-06, "600 K": 0.0021, "900 K": 0.018}}, "undoped_carriers_of_each_sign_per_cm3": {"300 K": 650000000000000.0, "600 K": 4.6e+17, "900 K": 5.1e+18}, "fermi_level_below_the_valence_band_top_eV": {"300 K": [-0.11, -0.05, 0.02, 0.19], "600 K": [-0.26, -0.15, -0.02, 0.19], "900 K": [-0.32, -0.25, -0.08, 0.19]}, "conductivity_mass_in_electron_masses": {"300 K": [0.89, 0.89, 0.94, 1.3], "600 K": [1.0, 1.0, 1.1, 1.4], "900 K": [1.2, 1.2, 1.2, 1.5]}, "seebeck_mass_in_electron_masses": {"300 K": [1.8, 1.8, 1.9, 0.79], "600 K": [1.6, 1.6, 1.5, 0.88], "900 K": [1.3, 1.3, 1.3, 0.96]}, "highest_power_factor_over_relaxation_time_1e10_W_per_m_K2_s": {"300 K": 11, "600 K": 18, "900 K": 22}, "doping_at_that_power_factor_per_cm3": {"300 K": 2e+20, "600 K": 2e+20, "900 K": 3e+20}, "seebeck_coefficient_at_that_power_factor_microvolt_per_K": {"300 K": 156, "600 K": 178, "900 K": 184}, "gap_of_these_bands_eV": 0.57}, "ground_state": {"method": "r²SCAN", "program": "dft", "energy_above_hull_meV_per_atom": 0, "magnetic_order": "none"}, "notes_on_the_results": {"notes": ["The undoped crystal's own electrons and holes change the coefficient by 10 μV/K or more up to 10¹⁸ per cm³ at 600 K and up to 10¹⁹ at 900 K, and the second set's often at heavier doping and lower temperature too. Those values, of which some even have their sign reversed, hang on the gap, and on giving electrons and holes the same relaxation time. r²SCAN usually makes a gap too narrow. HSE06 gives these bands a gap of 1.21 eV.", "The bands have a gap of 0.57 eV, against a gap of 0.58 eV without spin–orbit coupling.", "Within 0.3 eV of their top, the valence bands have maxima at Γ (one valley).", "The sums count the calculated bands' states within 1.2 eV of the band edges, with BoltzTraP2's limit on the Fermi function's argument (fd._FD_XMAX) set to 60. For the second set, our script finds the mean squared velocity at each energy in bins of 0.005 meV, on up to eight randomly shifted k-meshes.", "BoltzTraP2 interpolated the bands from 501 k-points that symmetry leaves distinct, and misses further points near the edges by about 1 meV. The crystal's lattice planes lie up to 8.6 Å apart, so each k-point near a band edge was put on a line of 12 across the zone, at right angles to those planes. As a check, the sums were repeated with lines of half as many, and with a Fourier series that is smoother from one line to the next, each time with other random shifts. That changes the given tables of Seebeck coefficients and conductivities by 1% or less, with a coefficient's size taken as at least 86 μV/K and at most 500.", "The values without an axis are for grains of all orientations side by side. In so low a symmetry the axes are the conductivity's principal ones, which are found anew at each doping and temperature. It can conduct under 5% as well along the second and along the third as it does at best, so the coefficient there is of little use, and a few carriers of the other sign can set it."]}, "run_times": {"this_property": ["r²SCAN+SOC single point with band energies, 3 runs (12 atoms, 72 k-points): from 75 s (bands at 92 k-points) to 2.0 min (bands at 156 k-points) on 16 vCPUs (Intel Xeon), summing to 4.7 min.", "r²SCAN+SOC single point with band energies, 2 runs (12 atoms, 72 k-points): 1.8 min (bands at 118 k-points) and 3.9 min (bands at 117 k-points) on 16 vCPUs (Intel Xeon).", "BoltzTraP2, band interpolation and Boltzmann transport, 3 runs (12 atoms, 9 bands): from 7 s (418 irreducible k-points) to 8 s (501 irreducible k-points) on 4 vCPUs (AMD EPYC), summing to 23 s.", "BoltzTraP2, band interpolation and search for valleys (12 atoms, 9 bands, 272 irreducible k-points): 2 s on 4 vCPUs (AMD EPYC).", "Together these used 2.8 vCPU-hours."]}}